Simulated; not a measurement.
{"formula": "SrCo2(PO4)2", "space_group": "P-1", "property": "vacancy", "of": {"defect": "Sr vacancy", "charge": 0}, "method": {"name": "r²SCAN+U (U = 2.3 eV on Co) supercell, relaxed in a fixed cell", "program": "dft", "known_error": ""}, "notes": ["It is in a ferrimagnetic supercell of 104 atoms that repeats every 10.2 Å.", "In the compound the chemical potential of Sr is at most its element's, and wherever it is lower, the vacancy costs less by as much.", "Only the neutral defect was calculated, though in a crystal with a gap a charged one may cost less.", "The remaining notes are on the crystal's structure and ground state.", "In our tests on oxides, the gap in r²SCAN with a U missed measured ones by 0.5 eV on average, and was about as often too wide as too narrow.", "r²SCAN+U can choose the wrong magnetic order, or give one to a crystal that really has none."], "structure": {"cell": {"a": 5.02, "b": 8.661, "c": 9.294, "alpha": 114.27, "beta": 102.92, "gamma": 92.97}, "sites": [["Sr", "2i", 0.225, 0.2336, 0.0531], ["Co", "2i", 0.1592, 0.4174, 0.706], ["Co", "2i", 0.3845, 0.1082, 0.4145], ["P", "2i", 0.106, 0.7805, 0.6894], ["P", "2i", 0.3066, 0.7081, 0.187], ["O", "2i", 0.0088, 0.3347, 0.8414], ["O", "2i", 0.0092, 0.6196, 0.7066], ["O", "2i", 0.0267, 0.9355, 0.8186], ["O", "2i", 0.0695, 0.2313, 0.4783], ["O", "2i", 0.3553, 0.7538, 0.0535], ["O", "2i", 0.4165, 0.7958, 0.6992], ["O", "2i", 0.423, 0.8662, 0.3588], ["O", "2i", 0.4406, 0.5568, 0.2007]], "relaxed_in": "r²SCAN+U (U = 2.3 eV on Co)", "starting_structure": "a calculated one from the Materials Project"}, "values": {"formation_energy_with_its_atom_put_in_its_element_eV": 10.47, "element_as": "fcc Sr (space group Fm-3m, ferromagnetic in r²SCAN, unlike the real metal; the moments lower that metal by about 8 meV per Sr atom)", "change_of_net_moment_muB": 2.0}, "ground_state": {"method": "r²SCAN+U", "program": "dft", "energy_above_hull_meV_per_atom": 0, "magnetic_order": "ferrimagnetic"}, "notes_on_the_results": {"notes": ["Relaxing moves the nearest atoms: 8 O by 0.01 to 0.17 Å outwards. The distances that shorten by 0.4 Å or more, to under 3.6 Å, are 2 Co–O from 3.23 to 2.13 Å, 2 Co–P from 3.99 to 3.25 Å, 1 Co–O from 4.17 to 3.57 Å, 1 O–O from 3.16 to 2.70 Å and 2 O–O from 3.47 to 2.98 Å. Further out, 2 Co move by 0.6 Å.", "The crystal's gap in r²SCAN+U is 3.69 eV, and the vacancy leaves 6.0 empty states in it, about 1.3 eV above the valence band (from 1.0 to 1.6 eV in this cell), and 2.0 empty states in it, about 2.6 eV above the valence band. Its filled levels lie up to about 0.1 eV above the valence band.", "If Sr's charge in the crystal is +2, as was assumed, its vacancy leaves two holes. A U can hold them on single atoms, so relaxations were started with them on chosen atoms, and with none chosen. In the lowest, they go mainly to 1 Co at 3.8 Å and 1 Co at 3.9 Å from the empty site. The moment within those atoms' spheres is 2.9 μB, against 2.5 in the crystal. Every start ended in that state. No start put a lone hole on a single anion. Other placements may be lower.", "One Sr lies 9.5 Å away, about as far as the supercell reaches, yet its bond to one O, which is 7.5 Å from the defect, goes from 2.56 to 2.74 Å. So the distortion may be that of the defect and its copies together, and a lone one's may differ. A learned potential (PET-OMat) gave DFT its first guess, and found no other low minimum by pushing the atoms around this vacancy. Two further starting structures for DFT had a new bond between two of the vacancy's anions. One of those gave the lowest form, though those anions moved apart again. Also relaxed: the same site from its first guess, 0.07 eV higher (its largest move is Co's 0.67 Å and its shortest new contact is Co–O at 2.07 Å); the same site from a starting structure with bonded anions, 0.11 eV higher (its largest move is Co's 0.67 Å and its shortest new contact is Co–O at 2.12 Å).", "The remaining notes are on the crystal's structure and ground state.", "Its opposed Co moments are equal, as in an antiferromagnet, and it counts as ferrimagnetic only because no symmetry relates their sites."]}, "run_times": {"this_property": ["The learned potential PET-OMat, relaxations of a supercell with a vacancy (103 atoms, 1 defect position): 2.0 min on 16 vCPUs (AMD EPYC).", "r²SCAN+U relaxation in a fixed cell, 10 runs (4 k-points, spin-polarised): from 3.9 min (104 atoms, 8 steps) to 10 min (103 atoms, 20 steps) on 16 vCPUs (Intel Xeon), summing to 73 min.", "r²SCAN+U single point, 5 runs (spin-polarised): from 17 s (26 atoms, 16 k-points) to 3.6 min (103 atoms, 12 k-points) on 16 vCPUs (Intel Xeon), summing to 11 min.", "Together these used 23 vCPU-hours.", "Its runs, timed or not, include those on the perfect crystal, but not any shared ones behind its element's energy."]}}